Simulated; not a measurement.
{"formula": "Ba2CaSb2", "space_group": "P2_1/c", "property": "band gap", "method": {"name": "HSE06, without phonons or spin–orbit coupling, but for the values that name the coupling", "program": "dft", "known_error": "In our tests on 150 semiconductors to which it gave 1 to 4 eV, HSE06 missed the measured gap by 0.3 eV on average, and was up to about 1 eV too narrow in ionic ones."}, "notes": ["HSE06's band edges were sought on its k-mesh, at points where the ground state's bands lie at or near their edges, and where its own levels pointed to a narrower gap. So a place that symmetry doesn't fix is usually taken from those bands, and is only rough.", "The change that spin–orbit coupling makes to the gap is from HSE06 made self-consistent with it.", "In our tests on 16 gaps under 4 eV, HSE06 with the coupling was 0.2 eV narrower than measured on average, and it can be 1 eV narrower in an ionic crystal.", "Coordinates of k are in the reciprocal axes of the conventional cell."], "structure": {"cell": {"a": 10.705, "b": 8.904, "c": 8.727, "beta": 96.34}, "sites": [["Ba", "4e", 0.0776, 0.2302, 0.0259], ["Ba", "4e", 0.3302, 0.6836, 0.9704], ["Ca", "4e", 0.3755, 0.0986, 0.8452], ["Sb", "4e", 0.128, 0.5638, 0.2428], ["Sb", "4e", 0.3932, 0.0912, 0.205]], "relaxed_in": "r²SCAN+rVV10", "starting_structure": "a calculated one from the Alexandria database"}, "values": {"band_gap_eV": 1.91, "gap_type": "indirect, but nearly direct", "valence_top_at": "near k = (0.1, 0.36, 0.06)", "conduction_bottom_at": "near k = (0, 0.39, 0)", "least_direct_gap_eV": 1.93, "least_direct_gap_at": "near k = (0.1, 0.36, 0.06)", "band_gap_with_spin_orbit_eV": 1.83, "gap_type_with_spin_orbit": "indirect", "least_direct_gap_with_spin_orbit_eV": 1.87}, "ground_state": {"method": "r²SCAN+rVV10", "program": "dft", "energy_above_hull_meV_per_atom": 14, "band_gap_eV": 1.6, "band_gap_with_spin_orbit_eV": 1.55, "magnetic_order": "none"}, "notes_on_the_results": {"notes": ["At their nearest, the two edges' k-points lie 0.08 Å⁻¹ apart."]}, "run_times": {"this_property": ["HSE06 single point with band energies, 2 runs (20 atoms): 26 s (6 k-points, bands at 2 k-points) and 55 s (12 k-points, bands at 10 k-points) on 32 vCPUs (AMD EPYC).", "HSE06+SOC single point with band energies (20 atoms, 6 k-points, bands at 2 k-points): 5.6 min on 16 vCPUs (AMD EPYC).", "Together these used 2.2 vCPU-hours."]}}